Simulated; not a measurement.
{"formula": "TiSe2", "space_group": "P-3m1", "property": "the elastic constants, and the bulk, shear and Young's moduli", "method": {"name": "small strains, starting from the crystal as relaxed in r²SCAN+rVV10", "program": "our DFT code", "run_in": "r²SCAN+rVV10", "as_run": ["Our DFT code strained the relaxed crystal, in r²SCAN+rVV10."], "by_quantity": ["bulk modulus: r²SCAN+rVV10, Hill's mean"], "in_general": "The cell is strained slightly along each independent direction, its atoms are relaxed, and the elastic constants are read from the stresses, in the ground state's own method and magnetic order. The moduli are Hill's means for a dense polycrystal at 0 K. They say how a perfect crystal gives at first, and nothing of when it yields or breaks. Our DFT code, VASP or ABINIT gives the forces and stresses, and our own scripts fit the constants to them. Outside our DFT code they also relax the atoms, and they correct VASP's stress for its cutoff."}, "notes": ["Our DFT code strained the relaxed crystal, in r²SCAN+rVV10."], "caution": "Some of these results are doubtful; see the notes after them.", "structure": {"cell": {"a": 3.543, "c": 6.083}, "sites": [["Ti", "1a", 0, 0, 0], ["Se", "2d", "1/3", "2/3", 0.2501]], "relaxed_in": "r²SCAN+rVV10", "starting_structure": "a measured one from the Crystallography Open Database"}, "values": {"bulk_modulus_in_GPa": 37, "shear_modulus_in_GPa": 25, "Young's_modulus_in_GPa": 62}, "notes_on_the_results": {"notes": ["Elastic constants in GPa (atoms relaxed under strains of about 2%, x along a and y in the plane of a and b): C₁₁ = 120, C₁₂ = 27.0, C₁₃ = 12.8, C₃₃ = 39.2, C₄₄ = 13.7, C₁₄ = −4.2.", "A polycrystal, by Hill's mean: bulk modulus 36.9 GPa, shear modulus 25.2 GPa, Young's modulus 61.6 GPa, Poisson's ratio 0.22. The crystal is so anisotropic that the mean is only a rough guide, since Reuss's and Voigt's bounds put the bulk modulus between 31.2 and 42.6 GPa and the shear modulus between 20.7 and 29.8 GPa."]}, "run_times": {"this_calculation": ["Our DFT code, r²SCAN+rVV10 relaxation in a fixed cell for the elastic constants, 4 runs (3 atoms, 5,292 k-points): from 50 s (5 steps) to 83 s (4 steps) on 16 vCPUs, summing to 4.8 min."]}}